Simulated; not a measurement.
{"formula": "MgS", "space_group": "Fm-3m", "property": "point defect", "of": {"defect": "N on S's site"}, "method": {"name": "r²SCAN supercell at one k-point, searched from several starting structures in PBEsol, corrected for its size, and set against HSE06's band edges", "program": "VASP 6.6.1, with our DFT code for the band edges and the permittivity, and pydefect 0.10.1 for the correction", "known_error": "Twenty-four acceptors' levels were 0.26 eV from measured ones on average, and mostly too deep, and localised holes were up to 0.8 eV too deep; formation energies were 0.5 eV off for Schottky and Frenkel pairs, nearly all in halides, and a like calculation of neutral oxygen vacancies was 0.8 eV off."}, "notes": ["Aligned by the mean electrostatic potential, HSE06's valence-band top lies 0.43 eV below r²SCAN's, and its conduction-band bottom 0.06 eV below r²SCAN's, whose gap is 3.43 eV with the supercell's settings. Unless it is said below, a deep level stays put while those edges move, so its depth changes by that edge's shift.", "The remaining notes are on the crystal's structure and ground state.", "The gap in r²SCAN is typically 20 to 30% too narrow, by our tests."], "caution": "Some of these results are doubtful; see the notes after them.", "structure": {"cell": {"a": 5.204}, "sites": [["Mg", "4a", 0, 0, 0], ["S", "4b", 0.5, 0.5, 0.5]], "relaxed_in": "r²SCAN", "starting_structure": "a measured one from the Crystallography Open Database"}, "values": {"host_band_gap_eV": 3.81, "stable_charges": null, "transition_levels": [{"charges": "+2/+1", "above_valence_band_eV": null, "below_conduction_band_eV": null}, {"charges": "+1/0", "above_valence_band_eV": null, "below_conduction_band_eV": null}, {"charges": "0/-1", "above_valence_band_eV": 0.85, "below_conduction_band_eV": 2.95, "kind": "hole localised at the defect"}], "formation_energy_with_fermi_level_at_valence_band_top_eV": {"+2": 0.77, "+1": null, "0": 2.25, "-1": 3.1}, "formation_energy_with_fermi_level_in_mid_gap_eV": 1.2, "growth_for_these_energies": {"favours_the_defect": "most", "chemical_potentials_from_elements_at_0_K_eV": {"N": -1.03, "S": -2.5}, "in_equilibrium_with": ["N₂ gas at 1000 K and 1 bar", "solid Mg₃N₂ from the Materials Project"]}, "unpaired_electrons": {"+2": 1, "+1": 0, "0": 1, "-1": 0}, "capture_of_a_carrier": {"charge_before": 0, "captures": "electron", "zero_phonon_line_eV": 2.95, "relaxation_energy_eV": 1.12, "mean_phonon_energy_meV": 34, "huang_rhys_factor": 32.5, "classical_barrier_to_nonradiative_capture_eV": 0.75, "emission_peak_if_radiative_eV": 1.84, "emission_width_at_300_K_eV": 0.6}}, "ground_state": {"method": "r²SCAN", "program": "our DFT code", "energy_above_hull_meV_per_atom": 0, "magnetic_order": "none"}, "notes_on_the_results": {"notes": ["Charges from +3 to −1 were calculated, in a supercell of 54 atoms whose images lie 11.0 Å apart. There, at one mean-value k-point, away from Γ, VASP relaxed 18 defect structures with PBEsol, and then, with r²SCAN, the best at each charge that the defect held. A relaxation stops, often at its first step in the second functional, once it is predicted to gain under 4 meV more in the first or 8 meV in the second, and that gain is counted. One that runs out of steps may have up to 50 meV left. The size correction (after Kumagai and Oba) uses a static permittivity of 14.5.", "The charges' crossing (+2/−1) lies 0.78 eV above the valence-band top. At the level (0/−1) the hole is localised on a single N (one with 6 Mg neighbours). Its energy is taken from the orbital that it empties, in the distorted cell with that orbital filled, since r²SCAN would spread it out, and moves with the valence-band top from r²SCAN to HSE06.", "At a charge of −1, it has 6 Mg at 2.25 Å, where S had 6 Mg at 2.60 Å. At a charge of +2, with one unpaired electron and 76% of the atoms' spin on one N, it has 1 S at 1.69 Å and 2 Mg at 2.06 Å, where S had 6 Mg at 2.60 Å, and lies 2.2 Å off the site. At a charge of 0 the defect has the localised hole. 72% of its orbital is on one N. The N's 6 bonds to Mg, of 2.25 Å, lengthen by between 0.03 and 0.47 Å.", "At a charge of +1 it or the atoms near it can rearrange, but the best such structure that was found misses being stable by 0.48 eV where it comes nearest: it has 1 S at 1.73 Å and 2 Mg at 2.04 Å, where S had 6 Mg at 2.60 Å, and lies 2.6 Å off the site.", "At a charge of 0 the defect can capture an electron from the conduction-band bottom, which frees 2.95 eV. The atoms then move, by 3.3 amu^½ Å in mass-weighted distance, and give 1.12 eV to phonons, so the emission peaks at 1.84 eV. Of that relaxation, 0.30 eV is the correction for the cell's size, mostly for the ions' polarisation beyond it. The motion and its forces are only those within the cell. By the forces that set off that motion, the phonons' mean energy is 34 meV, and so the Huang–Rhys factor is 33. That makes the band 0.46 eV wide at half its height in the cold, and 0.60 eV at 300 K. The two states' parabolas cross 0.75 eV up, which is the classical barrier to capture without light. Any error in HSE06's gap passes into these energies. Stiff modes rule the phonons' mean energy, so the Huang–Rhys factor is a lower bound. In our tests in GaN, this method's emission peaks were 0.15 to 0.9 eV too low.", "These further numbers aren't settled. A state at a charge of +3 isn't counted, since this method can't put a further, loosely held hole on the same footing as the trapped first one. If it is counted, then by r²SCAN's own states, at +3, +2, +1, 0 and −1, without the trapped one, (+3/+2) lies 0.05 eV above the valence-band top.", "The closed shell at a charge of +1 came out unstable beside a stable open one, from whose structure it wasn't started. So a lower form or spin of it may have been missed, and its energy and levels aren't settled.", "These numbers aren't settled, and are only for information. The charges that came out stable are +2, 0 and −1. With the Fermi level at the valence-band top, the formation energy came out at 1.99 eV at a charge of +1. Counted from the valence-band top, the runs put the level (+2/0) at 0.74 eV.", "N₂ is taken as no richer than at 1000 K and 1 bar, and all else is at 0 K. With the Fermi level less than 0.70 eV below the conduction-band bottom its energy is below zero, so it would form until it had pushed the Fermi level back.", "At a charge of +2 it has moved so far that it is really an interstitial beside a vacancy. Only the nearest neighbours are listed, so longer bonds may be left out. HSE06 often makes so wide a gap too narrow, by a few tenths of an eV or, in the widest, by over 2 eV, so levels may lie further from one edge or both than is given, and one just inside the true gap may be missed. The edges' error also passes into the formation energies of charged states, and of those with a shallow or localised carrier.", "The remaining notes are on the crystal's structure and ground state.", "Learned potentials relaxed some other structures of this formula and put them higher, and DFT didn't calculate them, so one may still be lower."]}, "run_times": {"this_property": ["Our DFT code, r²SCAN single point (2 atoms, 6×6×6 k-mesh): 3 s on 4 vCPUs (Intel Xeon).", "Our DFT code, HSE06 single point with band energies (2 atoms, 5×5×5 k-mesh, bands at 3 k-points): 2 s on 16 vCPUs (AMD EPYC 9R45).", "Our DFT code, r²SCAN single point with band energies (2 atoms, 8×8×8 k-mesh, bands at 4 k-points): 6 s on 4 vCPUs (Intel Xeon).", "Our DFT code, r²SCAN DFPT Γ-point phonons, permittivity and Born charges with their ground state (2 atoms, 6×6×6 k-mesh, 6×6×6 k-mesh for the density and further k-points of its own for the field's response): 13 s on 4 vCPUs (Intel Xeon).", "pydefect, finite-size charge corrections, 26 runs: 1 to 3 s each on 4 vCPUs (AMD EPYC), summing to 57 s.", "Its runs, timed or not, include those on the perfect crystal, and any on an element, but not those behind its hull of competing phases."]}}